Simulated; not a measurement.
{"material": "amorphous Mg₀.₆Al₀.₄O₁.₂ on GaN", "family": "amorphous insulators on GaN and silicon carbide", "design": {"channel": "GaN", "host": "Mg", "guest": "Al", "share": 0.4, "nitrogen": 0}, "what": "one cell of amorphous Mg₀.₆Al₀.₄O₁.₂", "formula": "Al24Mg36O72", "method": "Quenched from the melt with the learned potential PET-MAD, which also gave the vibrations, and relaxed with its cell in r²SCAN (our DFT code). The gap with vibrations is from one snapshot, so its difference from the gap at rest is noisy. A gap is at Γ. It passes over one filled level for every 20 anions, and up to as many empty ones that are spread over fewer than ten atoms. The optical permittivity is from r²SCAN in VASP.", "check_against_measurements": {"summary": "Barriers for holes were compared with 18 photoemission values from three groups, mostly of simple oxides on GaN. A change of insulator within one group's values was 0.63 eV off, against 1.03 eV for predicting no change, but among the metal oxides alone it was hardly better than predicting no change. Barriers for electrons failed the same check (1.6 eV off, no better than no change), and oxynitrides, the interface's own dipole and the other properties are unchecked.", "properties": {"barrier for holes": {"bar": "missed, with an error in a change of 0.63 eV, where 0.5 was allowed and predicting no change gives 1.03", "least_change_taken_as_resolved": "0.65 eV"}}, "failed": {"barrier for electrons": "an error in a change of 1.63 eV, against a bar of 0.50 and 1.60 for predicting no change"}}, "known_limit": "Against 12 measured cases on GaN and SiC, ten of this method's conduction edges were within about 0.8 eV, as often high as low. MgO's was about 3 eV too low, and that of an oxide of Al and Ti 1.5 eV too high. So a change in the barrier for electrons between insulators was no better than predicting none.", "caveats": ["By our own rule, a cell is partly crystallised if its cations' strongest Bragg peak is over half a perfect crystal's. Glassy ones have 0.15 to 0.4 of it, and some lie between.", "The hybrid's gaps of these glasses can miss those of real films by about 2 eV either way. Silica's is 9.9 eV against a measured 8.9 (Afanas'ev and Stesmans, 2000), and MgO's barriers on GaN are 2.3 eV for holes and 0.1 for electrons, against a measured 1.2 and 2.8 (Supardan and colleagues, 2019)."], "quench_ps": 14.4, "partly_crystallised": false, "density_g_cm3": 2.884, "optical_permittivity_zz": 2.763, "gap_ev": {"r2scan": 3.668, "hse06": 4.655, "dielectric_dependent_pbe0": 6.46, "dielectric_dependent_pbe0_with_vibrations": 6.039}, "cations": {"Al": {"anions_around": 4.125, "median_bond_angstrom": 1.763}, "Mg": {"anions_around": 4.5, "median_bond_angstrom": 2.038}}, "largest_force_left_ev_angstrom": 0.034, "structure_from_learned_potential": {"lattice_angstrom": [[11.581, 0.0, 0.0], [0.0, 11.581, 0.0], [0.0, 0.0, 11.581]], "sites_fractional": [["O", 0.3162, 0.6963, 0.9304], ["O", 0.5829, 0.7394, 0.8279], ["O", 0.8486, 0.4544, 0.0153], ["Al", 0.2572, 0.378, 0.5252], ["Al", 0.5199, 0.7706, 0.6962], ["Mg", 0.8071, 0.29, 0.9893], ["O", 0.0186, 0.0198, 0.1763], ["O", 0.5767, 0.8225, 0.3163], ["Al", 0.7019, 0.9026, 0.3544], ["O", 0.6739, 0.4301, 0.5826], ["Al", 0.0626, 0.885, 0.6926], ["Mg", 0.6628, 0.1707, 0.3319], ["O", 0.6929, 0.1688, 0.0039], ["Al", 0.1828, 0.3561, 0.9119], ["Mg", 0.9468, 0.764, 0.4619], ["O", 0.293, 0.9244, 0.0031], ["Mg", 0.2036, 0.3011, 0.2205], ["Mg", 0.0816, 0.5301, 0.7282], ["O", 0.2116, 0.0416, 0.3887], ["Al", 0.7231, 0.8025, 0.5937], ["Mg", 0.9098, 0.0861, 0.619], ["Mg", 0.4753, 0.7573, 0.9576], ["O", 0.7558, 0.1343, 0.6622], ["Mg", 0.4052, 0.623, 0.4997], ["O", 0.541, 0.4944, 0.7723], ["O", 0.793, 0.7289, 0.0096], ["Al", 0.3182, 0.1203, 0.4746], ["O", 0.3816, 0.956, 0.2238], ["O", 0.3771, 0.8013, 0.7214], ["O", 0.1275, 0.4347, 0.5833], ["O", 0.7892, 0.8323, 0.7295], ["O", 0.3585, 0.7821, 0.4623], ["O", 0.1959, 0.6055, 0.3371], ["O", 0.5873, 0.8692, 0.5965], ["O", 0.7886, 0.8309, 0.4598], ["Mg", 0.5983, 0.0598, 0.6243], ["O", 0.7717, 0.4503, 0.3329], ["Mg", 0.4436, 0.4544, 0.0757], ["Mg", 0.0127, 0.4504, 0.059], ["Mg", 0.5419, 0.907, 0.1619], ["Mg", 0.4831, 0.8954, 0.4471], ["O", 0.7606, 0.6433, 0.6274], ["Al", 0.8632, 0.566, 0.2938], ["Mg", 0.1082, 0.141, 0.7702], ["O", 0.2969, 0.4604, 0.9218], ["O", 0.057, 0.419, 0.8574], ["O", 0.1594, 0.8334, 0.8003], ["O", 0.8117, 0.1764, 0.2586], ["O", 0.0408, 0.2401, 0.2433], ["Al", 0.6294, 0.5532, 0.6643], ["O", 0.6374, 0.0265, 0.4152], ["Mg", 0.2256, 0.7686, 0.3686], ["Mg", 0.7636, 0.3036, 0.6695], ["O", 0.0799, 0.8385, 0.4017], ["Mg", 0.3233, 0.9428, 0.658], ["Mg", 0.5228, 0.6735, 0.2425], ["O", 0.3036, 0.5578, 0.1383], ["O", 0.1892, 0.8083, 0.1913], ["Mg", 0.5844, 0.346, 0.8318], ["O", 0.352, 0.0347, 0.7992], ["O", 0.5537, 0.1898, 0.1966], ["Al", 0.1659, 0.9173, 0.9279], ["O", 0.9892, 0.7675, 0.63], ["O", 0.9325, 0.1714, 0.0201], ["Al", 0.0039, 0.3433, 0.5887], ["O", 0.954, 0.3616, 0.4483], ["O", 0.1321, 0.3209, 0.0542], ["O", 0.7549, 0.9146, 0.2051], ["Mg", 0.7011, 0.8539, 0.8885], ["Al", 0.0625, 0.168, 0.1055], ["O", 0.1237, 0.0638, 0.9263], ["O", 0.2225, 0.1384, 0.1396], ["Al", 0.3224, 0.8497, 0.1303], ["Mg", 0.9556, 0.1054, 0.3124], ["O", 0.4432, 0.7608, 0.1256], ["Mg", 0.726, 0.0976, 0.8416], ["O", 0.0147, 0.2133, 0.6554], ["Mg", 0.729, 0.5674, 0.0716], ["O", 0.5327, 0.6506, 0.6025], ["Mg", 0.8253, 0.4859, 0.5104], ["O", 0.523, 0.2487, 0.6941], ["Al", 0.0546, 0.8769, 0.1523], ["Al", 0.2685, 0.7269, 0.7901], ["Al", 0.4813, 0.0094, 0.89], ["O", 0.2859, 0.2328, 0.5683], ["O", 0.5794, 0.5355, 0.1496], ["O", 0.9418, 0.6223, 0.8161], ["O", 0.9883, 0.5005, 0.2287], ["Mg", 0.8866, 0.451, 0.8364], ["O", 0.4158, 0.0309, 0.5449], ["O", 0.4485, 0.1257, 0.9824], ["O", 0.9689, 0.0429, 0.466], ["Al", 0.3136, 0.5072, 0.2859], ["Mg", 0.2831, 0.1165, 0.9666], ["O", 0.374, 0.3681, 0.2093], ["Al", 0.4586, 0.2682, 0.2818], ["Mg", 0.8971, 0.3273, 0.2933], ["O", 0.0967, 0.6027, 0.0295], ["O", 0.9292, 0.6027, 0.4266], ["Mg", 0.5213, 0.3529, 0.5591], ["Mg", 0.7991, 0.0708, 0.101], ["O", 0.2292, 0.3942, 0.3731], ["Mg", 0.3717, 0.4989, 0.7529], ["O", 0.533, 0.3461, 0.9895], ["O", 0.5546, 0.3133, 0.3898], ["O", 0.2402, 0.2416, 0.8321], ["O", 0.5922, 0.0127, 0.7896], ["O", 0.3607, 0.1722, 0.338], ["O", 0.765, 0.6571, 0.2252], ["O", 0.4489, 0.5568, 0.3477], ["O", 0.0421, 0.8615, 0.9967], ["Al", 0.555, 0.2095, 0.0459], ["Al", 0.2868, 0.0661, 0.2544], ["Al", 0.8751, 0.7081, 0.7148], ["O", 0.2336, 0.5992, 0.7277], ["Mg", 0.0735, 0.4911, 0.4006], ["O", 0.9874, 0.0008, 0.752], ["O", 0.8007, 0.9793, 0.9466], ["Mg", 0.9656, 0.7034, 0.9683], ["O", 0.7565, 0.3294, 0.832], ["O", 0.3777, 0.4558, 0.5753], ["O", 0.9004, 0.4297, 0.6616], ["O", 0.5474, 0.9095, 0.9892], ["O", 0.9622, 0.762, 0.1848], ["Al", 0.8134, 0.7808, 0.1521], ["Al", 0.1001, 0.9716, 0.4641], ["O", 0.1623, 0.9589, 0.6032], ["Mg", 0.3682, 0.1916, 0.7268], ["Al", 0.2462, 0.5823, 0.0019], ["Mg", 0.0996, 0.6429, 0.1981], ["Mg", 0.9567, 0.0159, 0.9242], ["Mg", 0.6047, 0.4619, 0.308]]}, "structure_after_r2scan": {"lattice_angstrom": [[11.526, 0.144, -0.045], [0.144, 11.93, -0.044], [-0.045, -0.044, 11.202]], "sites_fractional": [["O", 0.32, 0.6907, 0.9291], ["O", 0.5928, 0.7361, 0.8194], ["O", 0.8508, 0.4524, 0.0198], ["Al", 0.2559, 0.3756, 0.5285], ["Al", 0.5165, 0.7687, 0.69], ["Mg", 0.811, 0.2884, 0.9901], ["O", 0.0257, 0.0145, 0.1913], ["O", 0.5784, 0.8266, 0.3157], ["Al", 0.7018, 0.9053, 0.3546], ["O", 0.6683, 0.4382, 0.5837], ["Al", 0.0599, 0.8837, 0.6904], ["Mg", 0.6648, 0.1709, 0.3366], ["O", 0.6916, 0.174, 0.9964], ["Al", 0.1877, 0.3594, 0.9138], ["Mg", 0.9506, 0.7644, 0.4445], ["O", 0.2924, 0.9183, 0.0052], ["Mg", 0.1991, 0.2998, 0.2194], ["Mg", 0.0917, 0.535, 0.7326], ["O", 0.2113, 0.0492, 0.3895], ["Al", 0.7249, 0.7994, 0.5897], ["Mg", 0.9093, 0.0918, 0.6214], ["Mg", 0.4784, 0.755, 0.9488], ["O", 0.7519, 0.1408, 0.6581], ["Mg", 0.3887, 0.6206, 0.5025], ["O", 0.5454, 0.5046, 0.7876], ["O", 0.7979, 0.7301, 0.0057], ["Al", 0.3195, 0.124, 0.4753], ["O", 0.3798, 0.9502, 0.2306], ["O", 0.38, 0.8127, 0.7355], ["O", 0.1263, 0.4315, 0.5908], ["O", 0.7969, 0.83, 0.7261], ["O", 0.3536, 0.7819, 0.4706], ["O", 0.1999, 0.604, 0.3526], ["O", 0.5853, 0.8586, 0.5866], ["O", 0.7927, 0.8306, 0.4552], ["Mg", 0.6043, 0.0479, 0.604], ["O", 0.7735, 0.4555, 0.3286], ["Mg", 0.4436, 0.4558, 0.0751], ["Mg", 0.0183, 0.4572, 0.0548], ["Mg", 0.543, 0.9038, 0.156], ["Mg", 0.4713, 0.8893, 0.4382], ["O", 0.757, 0.6454, 0.624], ["Al", 0.865, 0.5681, 0.2917], ["Mg", 0.103, 0.142, 0.782], ["O", 0.2972, 0.4644, 0.9094], ["O", 0.0591, 0.4212, 0.8562], ["O", 0.1508, 0.8311, 0.8084], ["O", 0.8094, 0.1819, 0.2564], ["O", 0.0389, 0.2353, 0.2369], ["Al", 0.6268, 0.5596, 0.6708], ["O", 0.6467, 0.0297, 0.4208], ["Mg", 0.2229, 0.7651, 0.3726], ["Mg", 0.7591, 0.3072, 0.669], ["O", 0.0761, 0.8526, 0.3748], ["Mg", 0.3245, 0.9449, 0.6543], ["Mg", 0.5313, 0.6721, 0.244], ["O", 0.2982, 0.557, 0.1409], ["O", 0.1954, 0.7945, 0.1927], ["Mg", 0.5846, 0.3549, 0.8379], ["O", 0.3469, 0.0401, 0.7957], ["O", 0.5544, 0.183, 0.1979], ["Al", 0.1572, 0.9123, 0.9426], ["O", 0.9932, 0.7685, 0.6201], ["O", 0.9316, 0.1626, 0.0194], ["Al", 0.0032, 0.3432, 0.5933], ["O", 0.9581, 0.3609, 0.4457], ["O", 0.1468, 0.3463, 0.0618], ["O", 0.7545, 0.9137, 0.2018], ["Mg", 0.7049, 0.8509, 0.8847], ["Al", 0.0619, 0.1438, 0.1076], ["O", 0.1182, 0.0577, 0.9393], ["O", 0.223, 0.1383, 0.1355], ["Al", 0.3249, 0.8427, 0.1333], ["Mg", 0.9532, 0.1141, 0.3164], ["O", 0.4506, 0.76, 0.1239], ["Mg", 0.7173, 0.0962, 0.835], ["O", 0.0123, 0.2151, 0.6609], ["Mg", 0.7297, 0.5684, 0.0677], ["O", 0.5182, 0.6445, 0.6061], ["Mg", 0.8219, 0.4878, 0.5103], ["O", 0.5174, 0.2656, 0.7035], ["Al", 0.0547, 0.8691, 0.1882], ["Al", 0.2679, 0.7334, 0.7891], ["Al", 0.4801, 0.005, 0.8814], ["O", 0.2873, 0.2343, 0.5714], ["O", 0.5805, 0.5346, 0.1447], ["O", 0.9476, 0.622, 0.8102], ["O", 0.9944, 0.5053, 0.2288], ["Mg", 0.887, 0.4524, 0.8352], ["O", 0.4174, 0.0284, 0.538], ["O", 0.4505, 0.1154, 0.9831], ["O", 0.9685, 0.0445, 0.4681], ["Al", 0.3162, 0.5032, 0.2898], ["Mg", 0.2833, 0.1086, 0.9641], ["O", 0.3819, 0.3724, 0.2145], ["Al", 0.4605, 0.2663, 0.2826], ["Mg", 0.898, 0.3305, 0.2866], ["O", 0.0974, 0.6072, 0.0227], ["O", 0.9289, 0.6028, 0.431], ["Mg", 0.5202, 0.359, 0.5619], ["Mg", 0.7913, 0.0728, 0.0983], ["O", 0.2269, 0.3943, 0.3724], ["Mg", 0.377, 0.5091, 0.7516], ["O", 0.5194, 0.3376, 0.9922], ["O", 0.559, 0.3109, 0.3922], ["O", 0.2353, 0.2363, 0.8428], ["O", 0.5874, 0.0134, 0.775], ["O", 0.361, 0.1737, 0.3351], ["O", 0.761, 0.6584, 0.2241], ["O", 0.4512, 0.5579, 0.3499], ["O", 0.035, 0.8614, 0.0148], ["Al", 0.5513, 0.2052, 0.043], ["Al", 0.2896, 0.0665, 0.2522], ["Al", 0.8811, 0.7061, 0.7056], ["O", 0.2388, 0.6126, 0.7131], ["Mg", 0.0724, 0.4906, 0.4045], ["O", 0.9882, 0.0014, 0.7509], ["O", 0.7926, 0.9805, 0.9433], ["Mg", 0.9701, 0.7092, 0.9651], ["O", 0.7562, 0.3389, 0.8348], ["O", 0.374, 0.4541, 0.5762], ["O", 0.8928, 0.4257, 0.6599], ["O", 0.5471, 0.9039, 0.9791], ["O", 0.9602, 0.7553, 0.2027], ["Al", 0.8141, 0.7788, 0.154], ["Al", 0.1004, 0.9752, 0.4572], ["O", 0.1626, 0.9443, 0.5969], ["Mg", 0.3704, 0.1976, 0.7356], ["Al", 0.2469, 0.5817, 0.9973], ["Mg", 0.1111, 0.6354, 0.1977], ["Mg", 0.9499, 0.0088, 0.9256], ["Mg", 0.6029, 0.4587, 0.3078]]}, "run_times": ["r²SCAN and HSE06 on the channel's crystal in our DFT code (4 atoms): 11 s on 16 vCPUs (Intel Xeon).", "melt, quench and vibrations of the glass with PET-MAD, 6 runs (132 atoms): 1,480 to 3,333 s each on 4 vCPUs (AMD EPYC, Intel Xeon).", "r²SCAN relaxation of the glass in our DFT code, 6 runs (132 atoms): 103 to 296 s each on 16 vCPUs (AMD EPYC).", "levels of the glass in our DFT code, once with HSE06 and twice with dielectric-dependent PBE0, 6 runs (132 atoms): 271 to 443 s each on 16 vCPUs (AMD EPYC).", "melt and quench of the insulator on the channel with PET-MAD, 10 runs (309 atoms): 927 to 2,450 s each on 16 vCPUs (AMD EPYC, Intel Xeon).", "r²SCAN relaxation of the stack in our DFT code, 10 runs (399 atoms): 358 to 1,023 s each on 16 vCPUs (AMD EPYC, Intel Xeon)."]}